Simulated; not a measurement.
{"property": "local vibrational modes of a defect", "host": "germanium", "formula": "Ge", "defect": "C on a site of Ge paired with S on a site of Ge", "symbol": "C_Ge–S_Ge", "charge": "+1", "space_group_of_the_host": "Fd-3m", "series": ["Local modes of C on a site of Ge paired with another defect, in germanium", "Local modes of C_Ge–S_Ge in germanium, by charge", "Local modes of C_Ge–S_Ge(+1) across hosts"], "method": "Every value is calculated by DFT, and not measured, in the plane-wave PAW program VASP 6.6.1, and is in the meta-GGA r²SCAN unless it's under another method's name. The cell has 64 sites, on the measured lattice (at 298 K, doi:10.1107/S0021889875010965), with a shifted 2×2×2 k-mesh, a cutoff of 500 eV and the PAW files C_GW_new, Ge_d and S_GW. Its charge has a uniform background, and its forces no correction for that. Each run began with a rough one in PBEsol, from neutral atoms, whose mismatch in charge can set off a BRMIX warning there. The form and spin that it starts from were the lowest at this charge in HSE06, in a search of many sites, shapes and spins in our DFT code, on an earlier build, in which this charge is stable for some Fermi levels. That leaves out states whose carrier spreads into the host's bands. Such a search misses a lower form in about 4% of cases. r²SCAN relaxed that start, and moved each light atom (C#1 and S#2) by ±0.02 Å along three axes. The other force constants began as the perfect supercell's in r²SCAN, with guessed springs for new bonds. Those that a local mode needs were then calculated, by further moves along it, until at least 95% of it lay along calculated moves. That analysis is by our own code. To compare methods, r²SCAN, the screened hybrid HSE06 and the GGAs PBEsol and RPBE were each set to relax the defect in a cell of 64 sites with one k-point, and to move it there along the highest of those modes, up to three (only the highest of a degenerate set), allowing for a small change in their shape. All keep that one lattice. Each method's own would change its values. There is no dispersion term, spin–orbit coupling, temperature or zero-point expansion of the lattice.", "lab_check": "For modes of heavier atoms, r²SCAN passed a check against 45 measured lines in semiconductors, with none in an oxide. It found no mode for one. Its harmonic values of the rest were 2.0% off on average and 9% at worst, and its changes between defects in one host were 8% off, with the right sign in 269 of the 270 that were over 3%. HSE06 was about 2% off, and PBEsol and RPBE 3 to 4% too low. Over both H and heavier atoms, 45 isotope shifts were 4.6% off. Most of the measured lines were read in abstracts, reviews and tables, and no mode in a gap of the host's bands was among them.", "known_error": "No larger cell was tried in this host. In silicon, a cell of this size with this k-mesh mostly gave wavenumbers up to 3% lower than one of 216 sites, and another structure for H beside Pt or Ag. Harder PAW files at 950 eV changed 115 defects' modes by 0.5% on average and 7% at most. Moving every atom changed three defects' by at most 0.2%. A mode near a band's edge can count as local in one cell and not in another, and one can be missed if it's weakly localised, above all in a gap, or if it lies mostly on a displaced neighbour. Under 1,000 cm⁻¹ HSE06's values, which come from its forces, are now and then rough. ", "definitions": "A local mode here lies outside the perfect crystal's phonon bands (over 1% above their top, or in a gap and 2.5% clear of them), and has at least 30% of its kinetic energy on the light atoms and their neighbours. The defect's other atoms may have modes of their own, which are given apart, and only where they were calculated and lie over 2% above the bands. The point group is that of the atoms within about 3 Å of the defect, to 0.05 Å. Modes that it makes degenerate are given as one, at their mean, since the cell's shape and its k-points can split them, and can lower the point group too. Wavenumbers are harmonic unless they're called anharmonic, and are for each element's commonest isotope. Whether a mode shows in infrared absorption or Raman scattering isn't calculated. A light atom's force constants and own wavenumbers are with every other atom held, along its three principal axes, and aren't lines of a spectrum. Its quartiles are those of the wavenumbers among which its kinetic energy along that axis is shared once all atoms move. Inside the host's bands these are rough, since they rest mostly on the perfect crystal's force constants, and are no sharp lines. A small v is a vacancy.", "notes": ["PBEsol has no value for a mode that may mix strongly with others in that method, or that it found unstable."], "structure_in_r²SCAN": {"shape": "One C lies 0.63 Å from a 4-fold site of Ge, with 3 Ge at 2.00 Å. One S lies on a 4-fold site of Ge, with 3 Ge at 2.41 Å. Those two atoms are 3.26 Å apart.", "point_group": "C3v", "atoms_Å": {"C#1": "0.000 0.000 0.000", "S#2": "-1.881 1.881 -1.881", "Ge#3": "-1.488 -0.943 0.944", "Ge#4": "0.943 1.489 0.943", "Ge#5": "0.943 -0.943 -1.489", "Ge#6": "-0.425 3.240 -3.240", "Ge#7": "-3.239 3.240 -0.424", "Ge#8": "-3.239 0.425 -3.240"}, "largest_force_left_eV/Å": 0.002}, "electrons_in_r²SCAN": {"net_spin_μB": 1, "moments_in_the_atoms'_spheres_μB": {"C#1": 0.4}, "least_gap_within_one_spin_at_the_k_point_eV": 0.46, "energies_of_other_net_spins_above_it_unrelaxed_with_64_sites_and_one_k_point_eV": {"3 μB": 0.88}}, "top_of_the_host's_phonon_bands_in_r²SCAN": "297 cm⁻¹, from the force constants of a perfect cell of 216 sites.", "local_modes": [{"r²SCAN_wavenumber_cm⁻¹": 621, "degeneracy": 2, "split_in_this_cell_into_cm⁻¹": [621, 620], "lies": "109% above the host's phonon bands", "shares_of_its_kinetic_energy": {"C#1": 0.93, "Ge#4": 0.02, "Ge#3": 0.02, "Ge#5": 0.02}, "isotopes_in_r²SCAN": [{"change": "¹³C in place of ¹²C at C#1", "wavenumber_cm⁻¹": 598, "shift_cm⁻¹": -22.6}], "by_method_with_64_sites_and_one_k_point_cm⁻¹": {"r²SCAN": 634, "HSE06": 645, "PBEsol": 658, "RPBE": 651}, "methods'_range_as_%_of_their_mean": 3.8}, {"r²SCAN_wavenumber_cm⁻¹": 327, "degeneracy": 1, "lies": "10% above the host's phonon bands", "shares_of_its_kinetic_energy": {"C#1": 0.82, "Ge#3": 0.04, "Ge#4": 0.04, "Ge#5": 0.04}, "moves_for_a_longest_of_1": {"C#1": "-0.58 0.58 -0.58", "S#2": "0.03 -0.03 0.03", "Ge#3": "0.02 -0.06 0.06", "Ge#4": "0.06 -0.02 0.06", "Ge#5": "0.06 -0.06 0.02"}, "changes_of_bonds_with_those_moves": {"C#1–Ge#4": 0.16, "C#1–Ge#5": 0.16, "C#1–Ge#3": 0.16}, "direction_of_C#1's_move": "0° from a ⟨111⟩ direction", "isotopes_in_r²SCAN": [{"change": "¹³C in place of ¹²C at C#1", "wavenumber_cm⁻¹": 317, "shift_cm⁻¹": -10.3}], "by_method_with_64_sites_and_one_k_point_cm⁻¹": {"r²SCAN": 327, "HSE06": 332, "RPBE": 297}, "methods'_range_as_%_of_their_mean": 11.2}], "light_atoms_in_r²SCAN": [{"atom": "C#1", "neighbours_Å": {"Ge#4": 1.999, "Ge#5": 1.999, "Ge#3": 1.999}, "principal_axes": [{"axis": "-0.40 -0.82 -0.42", "force_constant_eV/Å²": 15.8, "own_wavenumber_cm⁻¹": 599, "quartiles_cm⁻¹": [620, 620, 620]}, {"axis": "0.71 0.01 -0.70", "force_constant_eV/Å²": 15.8, "own_wavenumber_cm⁻¹": 599, "quartiles_cm⁻¹": [620, 620, 620]}, {"axis": "0.58 -0.58 0.58", "force_constant_eV/Å²": 4.27, "own_wavenumber_cm⁻¹": 311, "quartiles_cm⁻¹": [330, 330, 330]}]}, {"atom": "S#2", "neighbours_Å": {"Ge#8": 2.411, "Ge#6": 2.411, "Ge#7": 2.411}, "principal_axes": [{"axis": "0.77 0.62 -0.15", "force_constant_eV/Å²": 7.39, "own_wavenumber_cm⁻¹": 251, "quartiles_cm⁻¹": [240, 260, 290]}, {"axis": "-0.27 0.53 0.80", "force_constant_eV/Å²": 7.38, "own_wavenumber_cm⁻¹": 251, "quartiles_cm⁻¹": [240, 260, 290]}, {"axis": "-0.57 0.58 -0.58", "force_constant_eV/Å²": 4.4, "own_wavenumber_cm⁻¹": 194, "quartiles_cm⁻¹": [140, 200, 220]}]}], "bonds_by_method_with_64_sites_and_one_k_point_Å": {"mean from C#1 to Ge#4, Ge#5 and Ge#3": {"r²SCAN": 1.995, "HSE06": 1.994, "PBEsol": 1.961, "RPBE": 1.973}, "mean from S#2 to Ge#8, Ge#6 and Ge#7": {"r²SCAN": 2.409, "HSE06": 2.403, "PBEsol": 2.407, "RPBE": 2.41}}, "host_crystal": {"primitive_cell_Å": ["0.0000 2.8289 -2.8289", "-2.8285 -2.8288 0.0000", "0.0000 2.8289 2.8289"], "supercell_matrices": {"64 sites": [[2, 4, 2], [2, 0, 2], [2, 0, -2]]}}, "run_times": ["r²SCAN relaxation, force constants and local modes, in VASP, in the small cell, on a 2×2×2 k-mesh (64 atoms): 25,468 s on 32 vCPUs (AMD EPYC).", "r²SCAN relaxation and displacements, in VASP, in the small cell (64 atoms): 1,080 s on 32 vCPUs (AMD EPYC).", "HSE06 relaxation and displacements, in VASP, in the small cell (64 atoms): 5,731 s on 32 vCPUs (Intel Xeon).", "PBEsol relaxation and displacements, in VASP, in the small cell (64 atoms): 641 s on 32 vCPUs (Intel Xeon).", "RPBE relaxation and displacements, in VASP, in the small cell (64 atoms): 708 s on 32 vCPUs (AMD EPYC).", "r²SCAN single point at another spin, in VASP, in the small cell (64 atoms): 225 s on 32 vCPUs (AMD EPYC)."]}